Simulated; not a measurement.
{"formula": "CdIn2S4", "space_group": "Fd-3m", "property": "the electronic and static permittivities, Born charges and optical vibrations at Γ", "method": {"name": "the dielectric response, starting from the crystal as relaxed in r²SCAN+D4", "program": "our DFT code", "run_in": "r²SCAN+D4", "as_run": ["Our DFT code calculated the response to a field by perturbation theory in r²SCAN, and the vibrations at Γ from displacements in r²SCAN+D4, for the relaxed crystal."], "by_quantity": ["birefringence: r²SCAN, of the electrons alone, at long wavelengths; in size", "electronic permittivity: r²SCAN", "refractive index: r²SCAN, of the electrons alone, at long wavelengths"], "in_general": "Perturbation theory gives the electronic permittivity and, except in most magnets, the Born charges. Where it can't take the ground state's functional, another stands in. Harmonic vibrations give the ions' part. Against measurements, r²SCAN's electronic permittivity was typically 5% off (HSE06's 2%), at worst 31% high or 66% low, and the top frequency 3%. Across 120 crystals, r²SCAN's static permittivity was typically 4% off below 20, and 21% above. Our DFT code gives the electrons' response and force constants. A repeat uses VASP. Our own scripts take slopes where runs give only forces or Berry phases, impose symmetry and sum rules, find the modes, and apply Gonze and Lee's formulas.", "caveats": ["It is calculated as a normal spinel, with all the Cd on the tetrahedral sites. Real samples can be partly inverted."]}, "notes": ["Our DFT code calculated the response to a field by perturbation theory in r²SCAN, and the vibrations at Γ from displacements in r²SCAN+D4, for the relaxed crystal."], "values": {"electronic_permittivity": "6.35 (in r²SCAN)", "static_permittivity": 12.4, "refractive_index": "2.52 (in r²SCAN)", "birefringence": "0 (in r²SCAN)", "lowest_optical_vibration_at_Γ_in_cm⁻¹": 54, "highest_vibration_at_Γ_without_the_longitudinal_shift_in_cm⁻¹": 364, "highest_vibration_at_Γ_with_the_longitudinal_shift_in_cm⁻¹": 364}, "structure": {"origin_choice": 2, "cell": {"a": 10.878}, "sites": [["Cd", "8a", 0.125, 0.125, 0.125], ["In", "16d", 0.5, 0.5, 0.5], ["S", "32e", 0.2593, 0.2593, 0.2593]], "relaxed_in": "r²SCAN+D4", "starting_structure": "a measured one from the Crystallography Open Database"}, "notes_on_the_results": {"notes": ["Electronic permittivity ε∞, with the ions held: 6.35. Well below the gap and above the vibrations, the mean gives a refractive index of 2.520.", "Born charges in e, as means over directions: Cd +2.49, In +3.42 (principal values +2.99, +2.99 and +4.29), S −2.34 (principal values −2.77, −2.12 and −2.12).", "Static permittivity, with the ions free and the cell held: 12.4. Of the 6.02 that the ions add to the mean, 4.85 comes from the vibration at 214 cm⁻¹ (kinetic energy 69% S and 31% In) and 0.63 from that at 304 cm⁻¹ (87% S). The lowest vibration that adds 0.1 or more is at 70 cm⁻¹ (45% Cd, 42% In and 13% S), and adds 0.17. The polar vibrations' mean frequency, weighted by what each adds and taken over inverse squares, is 194 cm⁻¹.", "Optical vibrations at Γ, without the longitudinal shift, in cm⁻¹: 54 (×3), 70* (×3), 83 (×2), 93 (×3), 173* (×3), 175 (×3), 188 (×2), 189, 214* (×3), 229 (×3), 243 (×3), 279 (×2), 304* (×3), 306 (×3), 361, 364. Those marked * are infrared-active. The lowest one's kinetic energy is 86% In and 14% S, and the highest one's 100% S. With the field that a long polar wave brings, the polar vibrations reach 335 cm⁻¹ at most, so the highest frequency is still the 364 of one that isn't polar."]}, "run_times": {"this_calculation": ["Our DFT code, r²SCAN+D4 finite-difference Γ-point phonons with their ground state (14 atoms, 4×4×4 k-mesh): 48 s on 16 vCPUs (AMD EPYC).", "Our DFT code, r²SCAN DFPT permittivity and Born charges with their ground state (14 atoms, 4×4×4 k-mesh, 8×8×8 k-mesh for the field's response in a reduced basis): 99 s on 16 vCPUs (AMD EPYC).", "Together these used 39 vCPU-minutes."]}}